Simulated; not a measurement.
{"formula": "Li2PuO4", "space_group": "Pnma", "property": "magnetic ground state among collinear orders", "method": {"name": "r²SCAN", "program": "dft", "known_error": "On compounds of Ce, Yb and the actinides in our tests, it told rightly whether a magnet has a net moment or is an antiferromagnet in 29 of 41, and gave moments to 30 of 43 that have no magnetic order."}, "notes": ["The moments are spins alone, and a site's is that within a sphere whose radius is about 0.4 of its atom's shortest bond.", "A label such as O1 counts that element's sites, in the structure's order.", "The values with spin–orbit coupling rest on a further run, with no atom moved and the spins started along c. All the others leave it out. A small change in an actinide's spin doesn't show that the coupling matters little.", "A partly filled 5f shell has several states in r²SCAN, and a calculation can end in one that is up to 0.1 eV per atom above the lowest, with another gap and another ranking of the magnetic orders.", "The moments on plutonium are the spins alone, without the orbital moment, which opposes the spin and is usually as large or larger. The real moments on plutonium, and their order, may be quite different, or they may vanish.", "r²SCAN puts the filled 5f levels of plutonium too high and the empty ones too low, so the real gap may be much wider than r²SCAN's, as it was by 1.5 to 2 eV in our tests of three dioxides.", "The ground state's two gaps alone don't show whether spin–orbit coupling has inverted the bands."], "caution": "Some of these results are doubtful; see the notes after them.", "structure": {"cell": {"a": 10.313, "b": 6.011, "c": 5.126}, "sites": [["Li", "4a", 0, 0, 0], ["Li", "4c", 0.0777, 0.25, 0.4546], ["Pu", "4c", 0.2605, 0.25, 0.0083], ["O", "4c", 0.1037, 0.25, 0.8194], ["O", "4c", 0.4094, 0.25, 0.2147], ["O", "8d", 0.1624, 0.0121, 0.2593]], "relaxed_in": "r²SCAN", "starting_structure": "a guess, made by putting other elements into another crystal's structure, and relaxing or resizing it with learned potentials"}, "values": {"magnetic_order": "ferromagnetic", "kind_of_order_is_decided_in_this_method": false, "net_moment_μB_per_formula_unit": 2.0, "magnetisation_T": 0.29, "site_moments_μB": {"Pu": 1.89, "O1": -0.1, "O2": -0.11, "O3": -0.1}, "with_spin_orbit": {"sizes_of_spin_moments_μB": {"Pu": 1.75}, "net_spin_moment_μB_per_formula_unit": 1.9}, "without_it_on_the_same_k_points": {"sizes_of_spin_moments_μB": {"Pu": 1.89}, "net_spin_moment_μB_per_formula_unit": 2.0}, "list_of_orders": [{"order": "parallel spins", "energy_meV_per_magnetic_atom": 0}, {"order": "spins opposed in none of the Pu–Pu pairs at 3.96 Å, none at 5.13 Å and all at 5.72 Å", "energy_meV_per_magnetic_atom": 0.1}, {"order": "spins opposed in 1/4 of the Pu–Pu pairs at 3.96 Å, half at 5.13 Å and 1/4 at 5.72 Å", "energy_meV_per_magnetic_atom": 12.9}, {"order": "spins opposed in half of the Pu–Pu pairs at 3.96 Å, all at 5.13 Å and all at 5.72 Å", "energy_meV_per_magnetic_atom": 25}, {"order": "spins opposed in all of the Pu–Pu pairs at 3.96 Å, none at 5.13 Å and none at 5.72 Å", "energy_meV_per_magnetic_atom": 49}]}, "ground_state": {"method": "r²SCAN", "program": "dft", "energy_above_hull_meV_per_atom": 0}, "notes_on_the_results": {"notes": ["By their coarse meshes of k-points, the list's energies can be several meV off.", "The magnetic order is undecided, since the lowest states are too close to rank with confidence. One of them has opposed spins and no net moment, and the values are for another.", "This is the lowest state found from 17 collinear starts. The list's distances and energies, per Pu, are from rougher runs with fewer k-points, on the structure relaxed from parallel spins. With the full k-points, and relaxed only where that promised a gain, the best other state lies 0.1 meV per Pu higher. The list leaves out further states, from +25 up."]}}